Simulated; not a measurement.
{"formula": "PbCd5Cl12", "space_group": "C2/m", "property": "relaxed structure and formation energy", "method": {"name": "r²SCAN+rVV10", "program": "our DFT code", "known_error": "On layered crystals in our tests, it missed measured formation enthalpies by 0.08 eV per atom and volumes by 1.9% on average. Its competing phases and elements may have used any of our builds. Put on one zero, their energies agreed within 0.13 meV per atom in nine of ten, but about one magnetic run in fifty ended in another state."}, "notes": ["A learned potential took the relaxation's first steps, and DFT finished it. No distortion of lower symmetry was looked for, except any that an order of spins or orbitals brings, so the crystal may be unstable against one.", "The values with spin–orbit coupling rest on a further run, with no atom moved. All the others leave it out. In our tests on six compounds, our DFT code and VASP differed by 0.01 eV per atom on average in the coupling's effect on the formation energy.", "The hull is built from a list of measured and predicted phases of these elements, in the same method. Most of those were relaxed by a learned potential and then loosely by DFT, which in a few left the potential's cell as it was.", "Without spin–orbit coupling, which lowers free atoms of Tl, Pb, Bi and Po, the cohesive energy is too high.", "A label such as Cd1 counts that element's sites, in the structure's order.", "The formation energy is relative to fcc Pb, hcp Cd and Cl₂ molecules.", "Our list of phases has no other structure of this formula, so none was compared.", "Without spin–orbit coupling, the gap in r²SCAN+rVV10 of a halide of Tl or Pb is typically about 10% too narrow."], "caution": "Some of these results are doubtful; see the notes after them.", "structure": {"cell": {"a": 6.765, "b": 11.716, "c": 11.828, "beta": 100.99}, "sites": [["Pb", "2a", 0, 0, 0], ["Cd", "2d", 0, 0.5, 0.5], ["Cd", "4g", 0, 0.3333, 0], ["Cd", "4h", 0, 0.1663, 0.5], ["Cl", "4i", 0.125, 0, 0.3778], ["Cl", "4i", 0.3188, 0, 0.8706], ["Cl", "8j", 0.1273, 0.3338, 0.3806], ["Cl", "8j", 0.2242, 0.181, 0.1295]], "relaxed_in": "r²SCAN+rVV10", "before_relaxation": {"source": "a calculated one from the Alexandria database", "space_group": "C2/m", "cell": {"a": 6.878, "b": 11.951, "c": 12.835, "beta": 90.21}, "sites": [["Pb", "2a", 0, 0, 0], ["Cd", "2d", 0, 0.5, 0.5], ["Cd", "4g", 0, 0.3334, 0], ["Cd", "4h", 0, 0.1666, 0.5], ["Cl", "4i", 0.1653, 0, 0.3903], ["Cl", "4i", 0.36, 0, 0.8826], ["Cl", "8j", 0.1659, 0.3335, 0.391], ["Cl", "8j", 0.1805, 0.1802, 0.1173]]}}, "values": {"formation_energy_eV_per_atom": -1.41, "energy_above_hull_meV_per_atom": 25, "cohesive_energy_eV_per_atom": 2.83, "band_gap_eV": 3.63, "density_g_per_cm3": 4.31, "volume_Å3_per_atom": 25.56, "magnetic_order": "none", "formation_energy_with_spin_orbit_eV_per_atom": -1.391, "band_gap_with_spin_orbit_eV": 3.61, "dimensions_of_bonding": 2, "is_polar": false, "nearest_neighbours_Å": {"Cd–Cl": 2.64, "Pb–Cl": 2.87}, "neighbours": {"Pb": "6 Cl at 2.87 Å [PbCl₆ octahedron, angles 85 to 95°]", "Cd1, Cd2 and Cd3": "6 Cl at 2.64 to 2.67 Å [CdCl₆ octahedron, angles 84 to 95°]", "Cl1 and Cl3": "3 Cd at 2.64 to 2.67 Å", "Cl2 and Cl4": "2 Cd at 2.64 Å and 1 Pb at 2.87 Å"}, "shortest_distances_of_other_pairs_Å": {"Cd–Cd": 3.9, "Pb–Cd": 3.91}, "lowest_mixture_of_other_formulas": [{"formula": "CdCl2", "space_group": "R-3m", "share_of_atoms": 0.833, "formation_energy_eV_per_atom": -1.429, "structure_is_from": "the Materials Project"}, {"formula": "PbCl2", "space_group": "Pnma", "share_of_atoms": 0.167, "formation_energy_eV_per_atom": -1.464, "structure_is_from": "the Materials Project"}], "energy_above_that_mixture_meV_per_atom": 25}, "notes_on_the_results": {"notes": ["Through its 6 Cl, Pb shares edges with 6 Cd. Through their 6 Cl, Cd1 and Cd3 each share edges with 6 Cd. Through its 6 Cl, Cd2 shares edges with 3 Pb and 3 Cd.", "The strongest bonds, judged by their lengths, form layers, and the shortest contact between those is Cl–Cl at 3.63 Å.", "No moments survive from a start with parallel spins.", "Whether the band gap is direct is left open, since the calculated cell is nearly 3 copies of a smaller one, whose bands it folds together."]}, "run_times": {"relaxation_and_ground_state": ["The learned potential PET-MAD, first guess at the structure, which DFT may not use (18 atoms): 11 s on 4 vCPUs (AMD EPYC).", "Our DFT code, r²SCAN+rVV10 single point (18 atoms, 24 k-points, spin-polarised): 10 s on 16 vCPUs (Intel Xeon).", "Our DFT code, r²SCAN+rVV10 single point (18 atoms, 18 k-points): 20 s on 4 vCPUs (Intel Xeon).", "Our DFT code, r²SCAN+rVV10 relaxation, 3 runs (18 atoms): from 7 s (24 k-points, 2 steps) to 26 s (108 k-points, 2 steps) on 16 vCPUs (Intel Xeon), summing to 47 s.", "Our DFT code, r²SCAN+rVV10 single point with band energies, 3 runs (18 atoms, 24 k-points): from 10 s (bands at 15 k-points) to 19 s (bands at 77 k-points) on 16 vCPUs (Intel Xeon), summing to 40 s.", "Our DFT code, r²SCAN+rVV10+SOC single point with band energies (18 atoms, 18 k-points, bands at 10 k-points): 29 s on 16 vCPUs (Intel Xeon).", "Together these used 36 vCPU-minutes."]}}